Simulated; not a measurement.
{"formula": "SrCaHfTiO6", "space_group": "F-43m", "property": "infrared spectrum", "method": {"name": "r²SCAN, from the harmonic vibrations at Γ and the Born charges", "program": "dft", "known_error": "In our tests of r²SCAN on 200 measured infrared and Raman lines of 41 crystals, half of the frequencies were within 1.6% and nine in ten within 7%, soft ones worst, but no intensity was compared with a measurement."}, "notes": ["By symmetry, the optical modes are A1 + E, seen in Raman spectra alone; 6T2, seen in both Raman and infrared spectra; and 2T1, seen in neither.", "Only a few kinds of bond are examined in naming a mode's motion, so it may also stretch others.", "The lines are at their harmonic, transverse frequencies, and a negative one is imaginary. Stability away from Γ wasn't calculated. Intensities are areas, averaged over directions and for a mole of the formula as it's written. A relative one has the largest as 100, and is null where symmetry forbids the line. Only the main shares of the kinetic energy are given.", "The values leave out spin–orbit coupling.", "The remaining notes are on the crystal's structure and ground state.", "In a wide-gap oxide of Ti, V, Nb, Ta, Mo or W, the gap in r²SCAN is typically 0 to 15% below the measured edge of absorption, by our tests."], "caution": "Some of these results are doubtful; see the notes after them.", "values": {"infrared_active_lines": 6, "strongest_line_cm-1": null, "as_calculated_for_the_unstable_structure": {"strongest_line_cm-1": 583, "its_intensity_km_per_mol": 5484, "total_intensity_km_per_mol": 15864, "highest_polar_longitudinal_frequency_cm-1": 798, "lines": [{"frequency_cm-1": -191, "symmetry": "T1", "relative_intensity": null, "raman_active": false, "kinetic_energy": "O 100%"}, {"frequency_cm-1": -110, "symmetry": "T2", "relative_intensity": 83, "raman_active": true, "kinetic_energy": "Ca 60%, O 38%"}, {"frequency_cm-1": 115, "symmetry": "T2", "relative_intensity": 10, "raman_active": true, "kinetic_energy": "Sr 75%"}, {"frequency_cm-1": 174, "symmetry": "T1", "relative_intensity": null, "raman_active": false, "kinetic_energy": "O 100%"}, {"frequency_cm-1": 187, "symmetry": "T2", "relative_intensity": 70, "raman_active": true, "kinetic_energy": "Hf 40%, O 34%, Ca 17%"}, {"frequency_cm-1": 359, "symmetry": "T2", "relative_intensity": 26, "raman_active": true, "kinetic_energy": "Ti 84%, Hf 16%"}, {"frequency_cm-1": 414, "symmetry": "T2", "relative_intensity": 0, "raman_active": true, "kinetic_energy": "O 96%"}, {"frequency_cm-1": 583, "symmetry": "T2", "relative_intensity": 100, "raman_active": true, "kinetic_energy": "O 99%", "motion": "stretches Hf–O and Ti–O"}, {"frequency_cm-1": 600, "symmetry": "E", "relative_intensity": null, "raman_active": true, "kinetic_energy": "O 100%", "motion": "stretches Hf–O and Ti–O"}, {"frequency_cm-1": 884, "symmetry": "A1", "relative_intensity": null, "raman_active": true, "kinetic_energy": "O 100%", "motion": "stretches Hf–O and Ti–O"}]}}, "structure": {"cell": {"a": 7.976}, "sites": [["Sr", "4a", 0, 0, 0], ["Ca", "4b", 0.5, 0.5, 0.5], ["Hf", "4c", 0.25, 0.25, 0.25], ["Ti", "4d", 0.75, 0.75, 0.75], ["O", "24g", 0.5066, 0.25, 0.25]], "relaxed_in": "r²SCAN", "starting_structure": "a calculated one from the Alexandria database"}, "ground_state": {"method": "r²SCAN", "program": "dft", "energy_above_hull_meV_per_atom": 79, "magnetic_order": "none"}, "notes_on_the_results": {"notes": ["The second strongest line, at 110i cm⁻¹, is 83% as strong as the strongest, so a small error could make them change places. No line or strength counts as a value, since the structure is unstable.", "The Born charges, as means over directions and each element's atoms, are 2.52 for Sr, 2.58 for Ca, 6.22 for Hf, 6.39 for Ti and −2.95 for O. A line's dipole needn't follow from the mean Born charges, since their principal values run from −5.08 to −1.87 for O.", "An imaginary frequency means that in r²SCAN the crystal would distort along that vibration. Moving the atoms along the vibration at 191i cm⁻¹ would lower the space group to I-4, R3 or Cm, or further, depending on how its components are combined."]}, "run_times": {"this_property": ["r²SCAN DFPT Γ-point phonons, permittivity and Born charges with their ground state (10 atoms, 4×4×4 k-mesh, further k-points of its own for the field's response): 56 s on 4 vCPUs (Intel Xeon)."]}}